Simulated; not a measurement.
{"formula": "Ti6Si2B", "space_group": "P-62m", "property": "dilute substitutional solute", "of": {"solute": "Cr"}, "method": {"name": "r²SCAN supercell, relaxed in a fixed cell and corrected for its strain", "program": "dft", "known_error": "In pure non-magnetic metals, plain r²SCAN missed 22 measured heats of solution by 0.13 eV on average and up to 0.5, 32 changes of volume by 0.6 Å³ and up to 3.8, with transition metals' the worst, and 18 bindings with a vacancy by 0.07 eV and up to 0.2, and all three heats at saturation were 0.3 to 0.7 eV too high; no compound was checked."}, "notes": ["One atom of Cr took the place of one of Ti or Si or B in a supercell of 54 atoms that repeats every 9.5 Å, and the atoms were relaxed in the fixed cell. Each of four unlike sites was calculated.", "An element's sites are numbered in the order in which the structure lists them."], "values": {"replaces": "Ti", "site": ["Ti", "3f", 0.2386, 0, 0], "heat_of_solution_from_its_element_eV": 0.47, "chemical_potential_of_the_replaced_atom_for_that_heat_from_its_element_eV": -0.11, "heat_of_solution_at_saturation_eV": 0.47, "change_of_volume_Å3_per_solute_atom": -4.7, "solute_moment_μB": 2.1}, "structure": {"cell": {"a": 6.771, "c": 3.305}, "sites": [["Ti", "3f", 0.2386, 0, 0], ["Ti", "3g", 0.5998, 0, 0.5], ["Si", "2c", "1/3", "2/3", 0], ["B", "1b", 0, 0, 0.5]], "relaxed_in": "r²SCAN", "starting_structure": "a measured one from the Crystallography Open Database"}, "ground_state": {"method": "r²SCAN", "program": "dft", "energy_above_hull_meV_per_atom": 0, "magnetic_order": "none"}, "notes_on_the_results": {"notes": ["Its heat of solution on Ti1 is 0.47 eV, counted from antiferromagnetic bcc Cr (space group Im-3m). That is for the growth of the host that favours the solute most, with a chemical potential, counted from the element at 0 K, of −0.11 eV for Ti, in equilibrium with solid TiB from the Materials Project and solid Ti₅Si₃ from the Materials Project. The heat would be 0.99 eV on Ti2, 1.30 eV on Si and 1.48 eV on B, in the growth that favours each. So those differences needn't be site preferences. The Cr prefers the site of Ti1 to that of Si by 1.11 eV where the host is grown poorest in Ti, the site of Ti1 to that of Si by 0.72 eV where it is poorest in Si, and the site of Ti1 to that of Si by 0.81 eV where it is poorest in B. None of the compounds of Cr that were calculated would form first in that growth, so the heat at saturation is the same. The higher the heat at saturation, the less dissolves. r²SCAN puts the magnetic metal Cr too low in energy beside many of its compounds, so a heat that is counted from it may be some tenths of an eV too high, above all where the solute loses its moment.", "With the Cr on Ti1, relaxing moves the nearest atoms: 2 B by 0.04 Å inwards; 2 Si by 0.03 Å inwards. The Cr stays on the site, and as nearest neighbours has 2 B at 2.26 Å and 2 Si at 2.61 Å. By the cell's stress and the host's bulk modulus, each atom of Cr would shrink the crystal by 4.7 Å³, or 32% of a mean atom's volume. The Cr has a moment of 2.08 μB. A real solute's may fluctuate or be screened, which this calculation can't show, and its size and heat depend on it. The cell has next to no net moment. The host's largest moments, up to 0.27 μB, are on 4 Ti at 2.9 Å from the solute's site.", "On Ti2 the Cr would change the volume by −3.9 Å³, has a moment of 2.38 μB, and has 4 Si at 2.64 Å, 1 B at 2.69 Å and 6 Ti at 2.85 to 2.97 Å. On Si it would change the volume by +2.8 Å³, has a moment of 2.55 μB, and has 9 Ti at 2.57 to 2.84 Å and 1 Si at 2.83 Å. On B it would change the volume by +8.1 Å³, has next to no moment, and has 9 Ti at 2.36 to 2.75 Å.", "No site between the atoms was calculated. Each cell was relaxed again after the Cr had been pushed 0.3 Å off its place, so that no symmetry could hold it. That gained no more than 0.02 eV. A lower form may still have been missed. Zero-point motion and the entropy of vibrations are left out."]}, "run_times": {"this_property": ["Choice of a supercell: 3 s on 16 vCPUs (AMD EPYC).", "r²SCAN single point, 11 runs: from 26 s (9 atoms, 1,050 k-points) to 5.1 min (54 atoms, 175 k-points, spin-polarised) on 16 vCPUs (AMD EPYC), summing to 22 min.", "r²SCAN relaxation in a fixed cell, 17 runs (54 atoms, 3×3×3 k-mesh): from 21 s (4 steps) to 3.9 min (spin-polarised, 5 steps) on 16 vCPUs, summing to 27 min.", "Together these used 13 vCPU-hours.", "Its runs, timed or not, include those on the perfect crystal, but not any shared ones behind its elements' energies and its competing phases."]}}